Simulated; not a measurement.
{"formula": "Ca2ZnSb2", "space_group": "Cmc2_1", "property": "orbital make-up of the electronic states", "method": {"name": "r²SCAN+rVV10, with Löwdin's projections of the states", "program": "our DFT code", "known_error": "In our tests on 61 crystals, our DFT code and VASP agreed within 0.05 eV on a centre and 1 point on a share nine times in ten, but another choice of orbitals often changes a share by 10 to 60% of itself, and typically moves a centre by 0.1 eV, or by 0.3 for an early metal's d and 0.7 for a metal's p."}, "notes": ["Our DFT code projects the states on free atoms' orbitals, made orthogonal by Löwdin's method, and our own script averages over energy, so counts and shares are approximate.", "A shell's centre is the mean energy of the middle 80% of its filled states, over all its element's atoms, and its marks are the means around their 10% and 90% points. Its count includes its share of the bonds, so a formally empty shell has one too.", "In our tests against measurement (in arXiv:1505.05245 and arXiv:2007.11150), r²SCAN put the d states of Zn and Cd 1.6 to 3.2 eV too high.", "Energies are from the valence-band top, and states are counted down to −17 eV. A shell may have gaps between its marks, so its centre is a mean and needn't be a level. Weight in a distant band can pull a mark far out, and the centre too.", "The shares of the highest filled and the lowest empty state are means over any states that are degenerate with them. Those within 0.3 eV can differ, since a flatter band nearby can outweigh that state.", "The rest of the states lies in shells that aren't named, such as most elements' outer s, or in no orbital, as between the atoms. Most metals' empty p shells aren't projected on, so their neighbours' counts and shares take in part of that weight.", "The empty d shell of Ca is projected on for the shares, and not for the counts.", "The d shell of Ca is wide enough to take in part of the neighbours' states, so its weight in the filled states can be too high.", "These states are calculated without spin–orbit coupling, which would split Sb 5p.", "The remaining notes are on the crystal's structure and ground state.", "With spin–orbit coupling a gap in r²SCAN+rVV10 is usually too narrow, so it needn't be nearer the real one than the gap without."], "caution": "The crystal's structure or ground state is in some doubt; see the notes after the results.", "values": {"filled_shells": {"Zn 3d": {"electrons_per_atom": 10.0, "centre_eV": -7.56, "lower_mark_eV": -7.7, "upper_mark_eV": -7.4}, "Sb 5s": {"electrons_per_atom": 1.8, "centre_eV": -9.3, "lower_mark_eV": -10.0, "upper_mark_eV": -6.2}, "Sb 5p": {"electrons_per_atom": 4.8, "centre_eV": -2.22, "lower_mark_eV": -4.3, "upper_mark_eV": -1.0}}, "shares_within_0.3_eV_of_the_valence_band_top_percent": {"Sb 5p": 83, "Ca 3d": 13, "Zn 3d": 1, "the rest": 3}, "shares_within_0.3_eV_of_the_conduction_band_bottom_percent": {"Ca 3d": 61, "Sb 5p": 11, "Sb 5s": 1, "the rest": 27}, "shares_of_the_highest_filled_state_percent": {"Sb 5p": 83, "Ca 3d": 12, "Zn 3d": 1, "the rest": 4}, "shares_of_the_lowest_empty_state_percent": {"Ca 3d": 62, "Sb 5p": 9, "Sb 5s": 1, "Zn 3d": 1, "the rest": 28}}, "structure": {"cell": {"a": 4.513, "b": 16.926, "c": 7.263}, "sites": [["Ca", "4a", 0, 0.02, 0], ["Ca", "4a", 0, 0.2028, 0.3053], ["Zn", "4a", 0, 0.4088, 0.159], ["Sb", "4a", 0, 0.1689, 0.7519], ["Sb", "4a", 0, 0.4319, 0.7804]], "relaxed_in": "r²SCAN+rVV10", "starting_structure": "a calculated one from the Open Quantum Materials Database"}, "ground_state": {"method": "r²SCAN+rVV10", "program": "our DFT code", "energy_above_hull_meV_per_atom": 0, "magnetic_order": "none"}, "notes_on_the_results": {"notes": ["The remaining notes are on the crystal's structure and ground state.", "In r²SCAN+rVV10, a gap as narrow as this crystal's is often half the real one, or less."]}, "run_times": {"this_property": ["Our DFT code, r²SCAN+rVV10 single point with density of states, 2 runs (10 atoms, 196 k-points, 1,352-point k-mesh for the density of states): 72 s to 2.2 min each on 16 vCPUs.", "Of these, the runs added for the analysis of the shells (methods run: r²SCAN+rVV10) used 35 vCPU-minutes.", "Of these, the runs added for the analysis of the band edges (methods run: r²SCAN+rVV10) used 19 vCPU-minutes.", "A calculation may also rest on runs that weren't added for it."]}}